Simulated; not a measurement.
{"material": "amorphous SiO₂/largely crystalline HfO₂ with an oxide layer of 50% Ba and 50% Mg, at 10.9×10¹⁴ cations/cm²", "family": "thinner and thicker dipole layers between amorphous silica and largely crystalline hafnia", "design": {"dopant": "Ba", "codopant": "Mg", "share": 50, "cations": 12}, "added_cations_1e14_per_cm2": {"Ba": 5.44, "Mg": 5.44}, "method": "Learned potentials made this structure. NEP89 quenched the two films, and PET-MAD relaxed them, and then, with every mass set to 25 u, melted the middle of the stack at 5000 K, held it at 3200 K for 4.5 ps, cooled it to 1400 K in 9 ps and then to 100 K, and relaxed it. r²SCAN at 500 eV (PAW, Γ point, dipole correction) then relaxed it for up to 12 steps, towards 0.12 eV/Å. Atoms tagged 0 stayed where the potentials put them, and those tagged 2 moved as one body. The undoped stacks' and crystalline oxides' values were calculated beforehand in the DFT code, with the same PAW files. A threshold shift is the vacuum step of a blank, which is the same stack with a layer of HfO₂, less this stack's. The blank's layer has as many cations as this one. What HSE06 adds to the blank is taken from a blank with eight. No cell was tested for whether bonds still join the silica to the hafnia.", "check_against_measurements": "At this dose the method failed its check. With La, Al and Y, mean shifts from the blank were 0.37 V off, where predicting no shift gives 0.29, though the three came out in the measured order. From the stack with no layer, which wasn't the check's zero, they were 0.20 V off. The measured values were interpolated or scaled from other doses, and the other elements and quantities are unchecked at this one. No measured shift was compared for Ba. Measured with Mg alone, in other stacks: −0.2 V (Ritzenthaler et al., ICICDT 2015) and −0.5 V (Sato et al., VLSI Symposium 2008), both at unknown doses.", "limits": "There is no silicon channel, gate metal or fixed charge, and the layer was put at the interface by hand. The potentials have no explicit long-range electrostatics. PET-MAD's energies favour large dipoles more than r²SCAN's do, so it probably exaggerates differences between layers. The slab's free faces can set its gap. The melt's height is fixed by an assumed volume for each oxide, which the added thickness mostly repeats.", "note": "This is one small glass. Its step scatters from glass to glass by 0.6 to 1.2 V, depending on the layer, so only the mean of many is a prediction. A state's shares are as the DFT code divides it among the atoms, and another division would give other shares.", "zero_of_the_shifts": "The blank only adds HfO₂ to HfO₂, which should shift nothing, yet its vacuum step lies 0.41 ± 0.05 V from that of the stack with no layer, for an unknown cause. So the zero of these shifts is unsure by about that much, and those from the blank were mostly more negative than the measured ones.", "threshold_shift_of_all_cells_V": {"mean": -1.386, "standard_error": 0.094, "cells": 127, "mean_from_the_stack_with_no_layer": -0.976}, "r2SCAN": {"vacuum_step_hafnia_less_silica_eV": -0.064, "slab_gap_eV": 3.598, "highest_filled_state_shares": {"O": 0.94, "Si": 0.01, "Hf": 0.01, "Ba": 0.0, "Mg": 0.03}, "lowest_empty_state_shares": {"O": 0.67, "Si": 0.19, "Hf": 0.0, "Ba": 0.11, "Mg": 0.02}, "threshold_shift_V": -1.65, "largest_force_left_eV_per_angstrom": 0.111, "dopants": {"Ba": {"effective_coordination_number": 5.6, "oxygen_bond_angstrom": 2.729, "share_of_its_oxygens_on_Si": 0.65, "share_of_its_oxygens_on_Hf": 0.38}, "Mg": {"effective_coordination_number": 4.47, "oxygen_bond_angstrom": 2.027, "share_of_its_oxygens_on_Si": 0.61, "share_of_its_oxygens_on_Hf": 0.48}}, "Si_O_Si_bridges": 41, "oxygens_on_one_Si": 16, "O_O_bonds": 0}, "structure_from_the_learned_potentials": {"cell_angstrom": [10.5, 10.5, 30.0], "elements": "O Si Si O O Si Si O O Si O O O O O O Si Si O O O O O Si O O O O O Si O O Si Si Si O O O O O Si O Si O O Si O Si O O O O O O Si Si Si O Si O Si O O O O O Si Si Si O O O O O O O Hf O O Hf Hf O Hf O Hf O O Hf O O O Hf O O Hf O Hf O O Hf O O O O Hf O O O Hf Hf O O O Hf O Hf O Hf O O O Hf O Hf O Hf O O O Hf O O Hf O O Hf O Hf O O O Hf O O O Ba O O O O Mg Ba Ba Mg O O O Mg Mg Mg Ba O Mg O Ba Ba O O", "tags": "011101101001001000001100111100000101100011010011010001100011010011011000122121121211212112122221111211222212211222212111211221121211122122112122111111111111111111111111", "positions_angstrom": [[3.617, 1.126, 7.364], [1.622, 1.243, 10.868], [7.262, 2.401, 11.088], [8.293, 1.39, 10.281], [2.63, 7.328, 5.537], [7.391, 0.362, 13.54], [0.983, 6.784, 13.024], [6.095, 4.151, 5.774], [6.787, 4.676, 14.715], [1.507, 3.139, 6.16], [9.418, 0.23, 5.991], [2.14, 8.44, 9.944], [2.141, 4.634, 5.921], [0.182, 6.115, 5.983], [5.99, 2.653, 10.104], [10.441, 2.784, 5.827], [6.279, 2.517, 5.964], [1.749, 6.162, 6.313], [7.219, 9.412, 6.842], [8.988, 1.961, 7.914], [1.896, 10.281, 11.469], [1.417, 2.494, 11.856], [2.459, 2.173, 5.263], [8.832, 9.543, 6.943], [5.51, 4.872, 12.57], [4.489, 8.303, 11.116], [7.842, 6.351, 12.38], [3.282, 9.171, 13.105], [9.32, 8.074, 6.547], [2.61, 7.685, 8.632], [4.846, 8.746, 6.304], [6.202, 2.205, 7.563], [6.778, 5.261, 6.764], [7.418, 0.887, 16.622], [9.443, 6.507, 6.919], [0.287, 1.205, 9.839], [2.126, 7.279, 11.999], [1.699, 2.822, 7.755], [9.465, 6.393, 8.55], [7.808, 2.2, 5.512], [9.56, 8.88, 13.875], [0.654, 5.264, 12.578], [3.26, 8.761, 6.08], [6.196, 6.295, 10.456], [5.09, 1.649, 5.248], [9.194, 1.832, 6.289], [2.83, 1.628, 9.83], [2.716, 8.766, 11.551], [9.324, 9.931, 8.442], [7.75, 3.987, 11.247], [3.969, 6.852, 8.946], [2.619, 8.9, 7.558], [6.53, 4.688, 8.264], [0.21, 9.656, 14.683], [5.217, 5.154, 14.33], [3.077, 2.262, 8.391], [6.088, 8.315, 7.21], [6.265, 6.781, 6.72], [6.782, 5.338, 11.739], [1.395, 7.038, 14.552], [3.602, 1.123, 5.733], [5.434, 6.86, 14.254], [8.343, 5.433, 6.42], [1.749, 6.509, 7.92], [7.081, 1.641, 12.498], [8.547, 0.032, 17.488], [5.746, 3.326, 8.641], [9.37, 0.968, 9.138], [5.139, 7.403, 9.911], [5.972, 8.356, 8.843], [3.092, 10.142, 5.23], [4.138, 3.494, 8.491], [6.0, 0.144, 16.695], [0.268, 7.919, 22.746], [0.317, 9.67, 24.701], [6.704, 9.588, 21.113], [1.682, 9.668, 23.226], [4.198, 9.875, 20.451], [6.835, 0.921, 19.298], [6.931, 2.661, 23.245], [10.455, 7.917, 20.594], [5.52, 0.916, 22.756], [7.839, 6.185, 19.214], [6.484, 8.026, 19.02], [9.523, 4.412, 24.337], [1.199, 7.892, 19.06], [8.375, 9.666, 24.766], [10.423, 4.414, 20.592], [1.42, 2.683, 21.107], [8.043, 4.411, 22.958], [9.453, 2.344, 20.307], [6.931, 6.162, 23.244], [3.118, 9.666, 24.761], [8.377, 6.166, 24.766], [1.682, 2.667, 23.224], [7.839, 0.982, 14.993], [5.164, 7.967, 20.583], [1.616, 0.897, 19.078], [6.438, 4.412, 18.973], [6.934, 9.663, 23.24], [1.396, 9.605, 21.138], [9.03, 7.888, 18.998], [5.561, 2.662, 24.717], [5.516, 4.411, 22.758], [1.681, 6.168, 23.226], [2.797, 7.918, 22.942], [2.284, 5.986, 17.25], [8.046, 7.913, 22.953], [9.521, 7.914, 24.336], [5.196, 4.514, 20.605], [6.598, 6.155, 20.98], [5.517, 7.907, 22.758], [8.376, 2.661, 24.77], [9.523, 0.915, 24.335], [5.562, 6.16, 24.717], [2.9, 4.414, 16.213], [0.266, 4.417, 22.745], [5.437, 0.878, 20.726], [9.436, 9.885, 20.447], [1.224, 4.35, 19.106], [0.318, 2.667, 24.702], [2.6, 2.832, 19.243], [6.688, 2.804, 21.093], [4.264, 4.415, 24.339], [5.561, 9.664, 24.708], [2.577, 6.228, 19.317], [8.981, 4.445, 19.103], [2.8, 0.916, 22.94], [3.766, 4.543, 19.139], [4.265, 7.914, 24.339], [1.354, 6.15, 21.046], [4.856, 5.069, 16.137], [0.333, 0.881, 20.665], [2.796, 4.42, 22.942], [0.317, 6.166, 24.703], [7.735, 2.816, 19.274], [0.271, 0.921, 22.744], [4.266, 0.914, 24.337], [3.01, 2.683, 17.276], [4.203, 2.45, 20.438], [8.048, 0.914, 22.95], [7.856, 9.586, 19.233], [3.119, 2.667, 24.753], [3.119, 6.169, 24.758], [10.236, 7.888, 12.694], [0.743, 1.148, 16.363], [4.081, 6.238, 20.907], [8.656, 7.952, 14.82], [3.781, 7.86, 19.014], [1.461, 3.428, 15.18], [7.518, 6.48, 14.353], [8.734, 7.989, 10.506], [10.35, 7.103, 16.77], [2.048, 8.927, 14.615], [2.869, 9.874, 16.056], [3.669, 4.431, 14.173], [7.772, 6.086, 17.214], [2.522, 9.454, 19.441], [1.843, 3.821, 13.325], [6.711, 4.491, 16.709], [10.468, 4.388, 10.285], [9.353, 6.184, 20.798], [5.061, 8.415, 13.107], [6.066, 9.983, 13.627], [4.956, 8.066, 16.732], [4.307, 1.076, 15.093], [7.476, 2.473, 17.184], [8.634, 9.936, 12.958]]}, "structure_after_r2SCAN": {"cell_angstrom": [10.5, 10.5, 30.0], "elements": "O Si Si O O Si Si O O Si O O O O O O Si Si O O O O O Si O O O O O Si O O Si Si Si O O O O O Si O Si O O Si O Si O O O O O O Si Si Si O Si O Si O O O O O Si Si Si O O O O O O O Hf O O Hf Hf O Hf O Hf O O Hf O O O Hf O O Hf O Hf O O Hf O O O O Hf O O O Hf Hf O O O Hf O Hf O Hf O O O Hf O Hf O Hf O O O Hf O O Hf O O Hf O Hf O O O Hf O O O Ba O O O O Mg Ba Ba Mg O O O Mg Mg Mg Ba O Mg O Ba Ba O O", "tags": "011101101001001000001100111100000101100011010011010001100011010011011000122121121211212112122221111211222212211222212111211221121211122122112122111111111111111111111111", "positions_angstrom": [[3.617, 1.126, 7.364], [1.632, 1.194, 10.833], [7.251, 2.382, 11.035], [8.357, 1.434, 10.262], [2.63, 7.328, 5.537], [7.342, 0.214, 13.309], [0.925, 6.731, 12.787], [6.095, 4.151, 5.774], [6.645, 4.403, 14.336], [1.507, 3.139, 6.16], [9.418, 0.23, 5.991], [2.134, 8.457, 9.93], [2.141, 4.634, 5.921], [0.182, 6.115, 5.983], [5.976, 2.599, 10.064], [10.441, 2.784, 5.827], [6.279, 2.517, 5.964], [1.749, 6.162, 6.313], [7.219, 9.412, 6.842], [8.988, 1.961, 7.914], [2.007, 10.279, 11.481], [1.303, 2.419, 11.799], [2.459, 2.173, 5.263], [8.832, 9.543, 6.943], [5.354, 4.737, 12.26], [4.472, 8.328, 11.082], [7.756, 6.279, 12.394], [3.233, 9.048, 13.178], [9.32, 8.074, 6.547], [2.61, 7.685, 8.632], [4.846, 8.746, 6.304], [6.202, 2.205, 7.563], [6.778, 5.261, 6.764], [7.37, 0.719, 16.292], [9.443, 6.507, 6.919], [0.346, 1.098, 9.76], [2.19, 7.201, 11.911], [1.699, 2.822, 7.755], [9.465, 6.393, 8.55], [7.808, 2.2, 5.512], [9.529, 8.78, 13.656], [0.575, 5.24, 12.283], [3.26, 8.761, 6.08], [6.214, 6.326, 10.417], [5.09, 1.649, 5.248], [9.194, 1.832, 6.289], [2.849, 1.635, 9.829], [2.725, 8.734, 11.552], [9.324, 9.931, 8.442], [7.733, 3.962, 11.172], [3.969, 6.852, 8.946], [2.619, 8.9, 7.558], [6.53, 4.688, 8.264], [0.167, 9.653, 14.377], [5.09, 4.935, 14.002], [3.077, 2.262, 8.391], [6.088, 8.315, 7.21], [6.265, 6.781, 6.72], [6.74, 5.28, 11.686], [1.216, 6.931, 14.344], [3.602, 1.123, 5.733], [5.331, 6.641, 13.987], [8.343, 5.433, 6.42], [1.749, 6.509, 7.92], [7.018, 1.547, 12.377], [8.574, 0.101, 17.216], [5.746, 3.326, 8.641], [9.395, 0.95, 9.127], [5.133, 7.407, 9.902], [5.972, 8.356, 8.843], [3.092, 10.142, 5.23], [4.138, 3.494, 8.491], [6.091, -0.244, 16.394], [-0.046, 7.757, 22.177], [0.003, 9.508, 24.132], [6.385, 9.422, 20.546], [1.369, 9.506, 22.657], [3.917, 9.775, 19.7], [6.596, 0.792, 18.808], [6.618, 2.5, 22.676], [10.206, 7.798, 19.997], [5.206, 0.754, 22.187], [7.58, 6.052, 18.69], [6.226, 7.818, 18.515], [9.209, 4.251, 23.768], [0.932, 7.646, 18.468], [8.061, 9.504, 24.197], [10.165, 4.259, 20.014], [1.153, 2.517, 20.535], [7.729, 4.25, 22.389], [9.194, 2.248, 19.84], [6.618, 6.001, 22.675], [2.804, 9.504, 24.192], [8.063, 6.004, 24.197], [1.368, 2.506, 22.655], [7.9, 0.806, 14.724], [4.876, 7.827, 20.047], [1.259, 0.802, 18.472], [6.216, 4.266, 18.436], [6.621, 9.502, 22.671], [1.097, 9.448, 20.535], [8.762, 7.752, 18.418], [5.248, 2.5, 24.148], [5.202, 4.249, 22.189], [1.367, 6.006, 22.657], [2.484, 7.757, 22.373], [2.267, 5.928, 16.77], [7.732, 7.752, 22.384], [9.208, 7.753, 23.767], [4.936, 4.335, 20.044], [6.339, 5.989, 20.431], [5.203, 7.745, 22.189], [8.062, 2.5, 24.201], [9.21, 0.753, 23.766], [5.248, 5.998, 24.148], [2.81, 4.24, 15.933], [-0.048, 4.255, 22.176], [5.136, 0.706, 20.161], [9.118, 9.719, 19.937], [0.972, 4.182, 18.494], [0.005, 2.506, 24.133], [2.328, 2.627, 18.75], [6.403, 2.678, 20.549], [3.951, 4.254, 23.77], [5.247, 9.502, 24.138], [2.348, 6.063, 18.851], [8.753, 4.303, 18.47], [2.486, 0.754, 22.371], [3.511, 4.351, 18.537], [3.951, 7.753, 23.77], [1.067, 5.961, 20.502], [4.748, 4.877, 15.786], [0.048, 0.679, 20.096], [2.482, 4.258, 22.373], [0.004, 6.004, 24.134], [7.503, 2.658, 18.815], [-0.043, 0.76, 22.175], [3.952, 0.753, 23.768], [2.841, 2.378, 16.789], [3.931, 2.312, 19.924], [7.734, 0.752, 22.381], [7.575, 9.427, 18.687], [2.805, 2.505, 24.184], [2.805, 6.007, 24.189], [10.225, 7.854, 12.427], [0.323, 1.25, 15.925], [3.821, 6.035, 20.386], [8.678, 7.827, 14.61], [3.528, 7.658, 18.534], [1.143, 3.626, 14.988], [7.414, 6.319, 14.43], [8.572, 7.936, 10.465], [10.21, 6.358, 16.374], [1.889, 8.754, 14.663], [2.671, 9.574, 16.238], [3.529, 4.221, 13.878], [7.467, 5.968, 16.596], [2.315, 9.33, 18.335], [1.689, 3.816, 13.135], [6.539, 4.229, 16.31], [10.387, 4.306, 10.083], [9.085, 6.03, 20.195], [5.026, 8.279, 13.014], [6.009, 9.865, 13.434], [4.758, 7.615, 16.368], [4.157, 0.728, 15.035], [7.21, 2.314, 16.728], [8.556, 9.778, 12.691]]}, "run_times": ["melt and quench of 2 cells with the learned potential PET-MAD, 64 runs (168 atoms): 2,081 to 5,093 s each on 4 vCPUs (AMD EPYC, Intel Xeon).", "r²SCAN relaxation, 127 runs (168 atoms): 87 to 958 s each on 16 vCPUs (AMD EPYC, Intel Xeon).", "HSE06 single point, 4 runs (168 atoms): 447 to 773 s each on 16 vCPUs (AMD EPYC, Intel Xeon)."]}